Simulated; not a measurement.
{"formula": "SrAl2H2", "space_group": "P-3m1", "property": "Seebeck coefficient against doping and temperature", "of": {"carriers": "holes"}, "method": {"name": "Boltzmann equation at a constant relaxation time, on r²SCAN's bands with spin–orbit coupling", "program": "The DFT code and BoltzTraP2 26.3.1", "known_error": "In our tests on six undoped semimetals at 300 K, it had the wrong sign in four, and missed the measured coefficients by 9 to 177 μV/K. In later tests with the DFT code on ScAs and WSi₂, whose bands overlap by over 1 eV, it had the right signs, and missed their small coefficients by up to 7 μV/K. Our only test on a doped crystal whose bands overlap by over 0.1 eV in r²SCAN was Cu₃SbSe₄, which is really a semiconductor, and there it missed measured coefficients by up to 340 μV/K."}, "notes": ["BoltzTraP2 interpolated the bands from 727 k-points that symmetry leaves distinct, and misses further points near the edges by about 1 meV.", "Each mass is that of one parabolic band with as many holes and the same conductivity or Seebeck coefficient. Those are of the holes alone, and count the undoped crystal's own among them.", "The values without an axis are for grains of all orientations side by side.", "While one sign of carrier conducts, the coefficient depends on how the relaxation time changes with energy, and not on its length. The second set of values has scattering in proportion to the density of states, which in doped crystals missed measurements by more, nearly always falling short, and sometimes had the wrong sign. Among undoped semimetals it had the measured sign in CoSi, NbP, NbAs, TaAs and ScAs, but on r²SCAN's bands not in Fe₂VAl.", "Doping only moves the Fermi level in the static crystal's bands, which is crude at 10²¹ per cm³. Phonon drag and polarons are left out, and whether the crystal can be so doped or so heated isn't calculated."], "caution": "Some of these results are doubtful; see the notes after them.", "structure": {"cell": {"a": 4.52, "c": 4.77}, "sites": [["Sr", "1a", 0, 0, 0], ["Al", "2d", "1/3", "2/3", 0.4592], ["H", "2d", "1/3", "2/3", 0.1031]], "relaxed_in": "r²SCAN", "starting_structure": "a measured one, of the deuterated compound, from the Crystallography Open Database"}, "values": {"net_doping_per_cm3": [1e+18, 1e+19, 1e+20, 1e+21], "seebeck_coefficient_microvolt_per_K": {"300 K": [-18, -18, -14, 17], "600 K": [-28, -27, -18, 35], "900 K": [-32, -31, -20, 49]}, "seebeck_coefficient_with_scattering_by_density_of_states_microvolt_per_K": {"300 K": [-7, -6, 1, -7], "600 K": [-4, -4, 5, -12], "900 K": [-6, -5, 1, -11]}, "seebeck_coefficient_by_axis_microvolt_per_K": {"a": {"300 K": [-8, -8, -4, 18], "600 K": [-11, -10, -1, 37], "900 K": [-10, -9, 3, 53]}, "c": {"300 K": [-49, -49, -54, 7], "600 K": [-83, -83, -86, 7], "900 K": [-105, -105, -106, -9]}}, "conductivity_over_relaxation_time_1e18_per_ohm_m_s": {"300 K": [40, 40, 37, 67], "600 K": [42, 42, 40, 67], "900 K": [46, 46, 44, 66]}, "conductivity_over_relaxation_time_by_axis_1e18_per_ohm_m_s": {"a": {"300 K": [46, 46, 44, 94], "600 K": [49, 48, 48, 93], "900 K": [53, 53, 53, 92]}, "c": {"300 K": [28, 28, 22, 15], "600 K": [30, 29, 24, 14], "900 K": [33, 32, 27, 14]}}, "undoped_seebeck_coefficient_microvolt_per_K": {"300 K": -18, "600 K": -28, "900 K": -32}, "undoped_seebeck_coefficient_with_scattering_by_density_of_states_microvolt_per_K": {"300 K": -7, "600 K": -4, "900 K": -6}, "undoped_seebeck_coefficient_by_axis_microvolt_per_K": {"a": {"300 K": -8, "600 K": -11, "900 K": -10}, "c": {"300 K": -48, "600 K": -83, "900 K": -105}}, "undoped_conductivity_over_relaxation_time_1e18_per_ohm_m_s": {"300 K": 40, "600 K": 42, "900 K": 46}, "undoped_conductivity_over_relaxation_time_by_axis_1e18_per_ohm_m_s": {"a": {"300 K": 46, "600 K": 49, "900 K": 53}, "c": {"300 K": 29, "600 K": 30, "900 K": 33}}, "undoped_carriers_of_each_sign_per_cm3": {"300 K": 1.7e+20, "600 K": 1.9e+20, "900 K": 2.2e+20}, "fermi_level_below_the_valence_band_top_eV": {"300 K": [0.32, 0.33, 0.36, 0.71], "600 K": [0.33, 0.33, 0.37, 0.7], "900 K": [0.34, 0.34, 0.37, 0.68]}, "conductivity_mass_in_electron_masses": {"300 K": [0.23, 0.24, 0.25, 0.42], "600 K": [0.25, 0.25, 0.26, 0.42], "900 K": [0.27, 0.27, 0.28, 0.44]}, "seebeck_mass_in_electron_masses": {"300 K": [0.35, 0.35, 0.35, 0.58], "600 K": [0.36, 0.36, 0.38, 0.59], "900 K": [0.39, 0.39, 0.4, 0.61]}, "highest_power_factor_over_relaxation_time_1e10_W_per_m_K2_s": {"300 K": 2.1, "600 K": 8.0, "900 K": 16}, "doping_at_that_power_factor_per_cm3": {"300 K": 8e+20, "600 K": 1e+21, "900 K": 1e+21}, "seebeck_coefficient_at_that_power_factor_microvolt_per_K": {"300 K": 19, "600 K": 35, "900 K": 49}, "overlap_of_these_bands_eV": 0.46}, "ground_state": {"method": "r²SCAN", "program": "dft", "energy_above_hull_meV_per_atom": 29, "magnetic_order": "none"}, "notes_on_the_results": {"notes": ["The undoped crystal's own electrons and holes change the coefficient by 10 μV/K or more up to 10²⁰ per cm³ at 300 K, up to 10²⁰ at 600 K and up to 10²⁰ at 900 K, and the second set's often at heavier doping and lower temperature too. Those values, of which some even have their sign reversed, hang on the overlap, and on giving electrons and holes the same relaxation time. r²SCAN can close a real gap. HSE06 gives these bands no gap.", "The bands have an overlap of 0.46 eV, against an overlap of 0.45 eV without spin–orbit coupling. A narrow gap or an overlap can change much with the method, and these results with it.", "Within 0.3 eV of their top, the valence bands have maxima at A (one valley) and at A (one valley, 0.02 eV lower). Valleys with a barrier of under 15 meV between them count as one.", "If the real crystal has a gap, even HSE06 may leave it too narrow or closed, since the structure was relaxed without one, which can move the bonds that set it.", "The undoped values hang on the overlap, and the coefficient above all on the assumption that electrons and holes have the same relaxation time.", "The highest power factor is sought among the dopings of 10¹⁷ to 10²¹ per cm³ that give the coefficient the carriers' own sign, and leave the Fermi level within 0.5 eV of the overlap. At 600 and 900 K it is still rising at one of those limits. At 300, 600 and 900 K its coefficient is under 100 μV/K in size, so the carriers' own conduction of heat would leave a poor thermoelectric."]}, "run_times": {"this_property": ["r²SCAN+SOC single point with band energies, 4 runs (5 atoms, 9×9×9 k-mesh): from 7 s (bands at 257 k-points) to 9 s (bands at 252 k-points) on 16 vCPUs, summing to 32 s.", "BoltzTraP2, band interpolation and Boltzmann transport (5 atoms, 4 bands, 727 irreducible k-points): 34 s on 4 vCPUs (Intel Xeon).", "BoltzTraP2, band interpolation and search for valleys (5 atoms, 4 bands, 727 irreducible k-points): 33 s on 4 vCPUs (Intel Xeon).", "Together these used 13 vCPU-minutes."]}}